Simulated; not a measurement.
{"formula": "W2O3(PO4)2", "space_group": "Pnma", "property": "dielectric response", "method": {"name": "r²SCAN perturbation theory, at 0 K", "program": "dft", "known_error": "In our tests against measurements, in r²SCAN, electronic permittivities under 5, in transition metals' compounds, were typically 10% off (4 crystals), and static ones under 20 were 4% off (85, mostly measured at room temperature)."}, "notes": ["The indices and the reflectance, at normal incidence, hold well below the gap and above the vibrations, and the polarisability is by Clausius and Mossotti's relation. A single permittivity is a mean over directions, and the single index and the reflectance follow from the mean electronic permittivity. The principal indices are listed lowest first, and the birefringence is their spread.", "Tensors have x along a and y in the plane of a and b, and a Born tensor is that of the atom at its site's listed position, with a row for each direction of the field. An element's sites are numbered in the structure's order.", "The listed frequencies are harmonic, at Γ and transverse, with each degenerate set given once. Stability away from Γ wasn't calculated.", "The values leave out spin–orbit coupling.", "The remaining notes are on the crystal's structure and ground state.", "The gap in r²SCAN is typically 20 to 30% too narrow, by our tests."], "structure": {"cell": {"a": 15.841, "b": 6.256, "c": 8.019}, "sites": [["W", "4c", 0.0606, 0.25, 0.2356], ["W", "4c", 0.1975, 0.25, 0.597], ["P", "4c", 0.2449, 0.25, 0.003], ["P", "4c", 0.4153, 0.25, 0.5915], ["O", "4c", 0.1043, 0.25, 0.6985], ["O", "4c", 0.1525, 0.25, 0.0399], ["O", "4c", 0.157, 0.25, 0.376], ["O", "4c", 0.2617, 0.25, 0.8148], ["O", "4c", 0.3278, 0.25, 0.5176], ["O", "4c", 0.4813, 0.25, 0.453], ["O", "4c", 0.4881, 0.25, 0.1097], ["O", "8d", 0.0683, 0.5556, 0.206], ["O", "8d", 0.2095, 0.556, 0.5818]], "relaxed_in": "r²SCAN", "starting_structure": "a calculated one from the Materials Project"}, "values": {"static_permittivity": 11.6, "electronic_permittivity": 3.58, "ionic_permittivity": 8.02, "refractive_index": 1.89, "principal_refractive_indices": [1.839, 1.911, 1.925], "birefringence": 0.086, "reflectance_below_the_gap": 0.095, "electronic_polarisability_Å3_per_formula_unit": 21.9, "static_permittivity_tensor": [[11.0, 0, 0], [0, 12.2, 0], [0, 0, 11.6]], "electronic_permittivity_tensor": [[3.38, 0, 0], [0, 3.71, 0], [0, 0, 3.65]], "born_charges_e": [{"site": "W1", "mean": 6.8, "tensor": [[6.77, 0, 1.38], [0, 6.78, 0], [1.52, 0, 6.85]]}, {"site": "W2", "mean": 6.53, "tensor": [[5.43, 0, 1.36], [0, 6.81, 0], [1.57, 0, 7.36]]}, {"site": "P1", "mean": 4.81, "tensor": [[3.68, 0, 0.59], [0, 5.91, 0], [-1.02, 0, 4.83]]}, {"site": "P2", "mean": 5.11, "tensor": [[5.11, 0, -0.69], [0, 5.98, 0], [-0.23, 0, 4.24]]}, {"site": "O1", "mean": -1.08, "tensor": [[-1.53, 0, 0.64], [0, -0.62, 0], [0.7, 0, -1.09]]}, {"site": "O2", "mean": -2.01, "tensor": [[-2.59, 0, 0.91], [0, -1.33, 0], [1.42, 0, -2.11]]}, {"site": "O3", "mean": -2.72, "tensor": [[-2.76, 0, -2.65], [0, -1.03, 0], [-2.57, 0, -4.37]]}, {"site": "O4", "mean": -2.27, "tensor": [[-1.19, 0, -0.62], [0, -1.28, 0], [-0.59, 0, -4.35]]}, {"site": "O5", "mean": -2.03, "tensor": [[-3.57, 0, 0.02], [0, -1.32, 0], [-0.17, 0, -1.19]]}, {"site": "O6", "mean": -2.46, "tensor": [[-3.06, 0, 2.44], [0, -1.3, 0], [1.82, 0, -3.02]]}, {"site": "O7", "mean": -1.19, "tensor": [[-1.4, 0, -0.69], [0, -0.63, 0], [-0.72, 0, -1.54]]}, {"site": "O8", "mean": -2.38, "tensor": [[-1.19, 0.01, -0.16], [-0.54, -4.49, 1.28], [0.09, 1.07, -1.46]]}, {"site": "O9", "mean": -2.37, "tensor": [[-1.25, -0.96, 0.12], [-1.04, -4.5, 0.81], [-0.07, 0.54, -1.35]]}], "infrared_active_frequencies_cm-1": [59, 61, 66, 95, 108, 109, 132, 135, 140, 184, 185, 201, 208, 211, 222, 223, 232, 248, 251, 265, 265, 267, 286, 287, 296, 308, 309, 329, 344, 344, 353, 356, 417, 418, 431, 440, 444, 444, 462, 470, 544, 551, 571, 582, 585, 592, 623, 635, 640, 643, 723, 759, 929, 929, 980, 1006, 1011, 1013, 1017, 1048, 1081, 1086, 1091, 1096, 1115, 1116, 1167, 1178, 1215, 1219], "permittivity_that_each_adds": [0.01, 0.02, 0.12, 0.01, 0.0, 0.06, 0.01, 0.24, 0.0, 0.46, 0.8, 0.24, 0.1, 0.09, 0.3, 0.02, 0.17, 0.0, 0.92, 0.18, 1.16, 0.02, 0.08, 0.06, 0.08, 0.14, 0.09, 0.0, 0.0, 0.0, 0.42, 0.33, 0.01, 0.05, 0.02, 0.0, 0.01, 0.0, 0.03, 0.05, 0.03, 0.01, 0.0, 0.0, 0.0, 0.05, 0.06, 0.0, 0.01, 0.0, 0.17, 0.3, 0.52, 0.1, 0.14, 0.04, 0.04, 0.05, 0.0, 0.03, 0.0, 0.0, 0.03, 0.0, 0.04, 0.01, 0.04, 0.01, 0.03, 0.01], "other_optical_frequencies_cm-1": [36, 50, 53, 55, 70, 75, 78, 88, 94, 95, 101, 104, 106, 109, 114, 119, 122, 136, 142, 151, 189, 191, 193, 193, 204, 207, 209, 212, 214, 215, 228, 247, 252, 256, 260, 269, 274, 275, 275, 280, 281, 289, 293, 295, 304, 311, 313, 314, 315, 335, 348, 348, 356, 356, 360, 405, 410, 415, 424, 425, 429, 431, 432, 441, 442, 442, 449, 466, 467, 548, 551, 568, 574, 575, 585, 588, 592, 596, 602, 624, 633, 640, 642, 755, 764, 928, 929, 929, 929, 930, 930, 978, 986, 986, 1007, 1013, 1024, 1037, 1062, 1086, 1088, 1111, 1119, 1130, 1160, 1213, 1254], "highest_polar_longitudinal_frequency_cm-1": 1253}, "ground_state": {"method": "r²SCAN", "program": "dft", "energy_above_hull_meV_per_atom": 0, "magnetic_order": "none"}, "notes_on_the_results": {"notes": ["Of the 8.02 that the ions add to the mean permittivity, 1.16 comes from the vibration at 265 cm⁻¹ (kinetic energy 79% O and 18% W), 0.92 from that at 251 cm⁻¹ (60% O, 27% W and 13% P) and 0.80 from that at 185 cm⁻¹ (60% O, 24% W and 16% P). The lowest vibration that adds 0.1 or more is at 66 cm⁻¹ (66% W and 26% O), and adds 0.12. The polar vibrations' mean frequency, weighted by what each adds and taken over inverse squares, is 229 cm⁻¹. That leaves out those under 66 cm⁻¹, which together add only 0.03.", "The lowest optical vibration's kinetic energy is 53% W and 37% O, and the highest one's 65% O and 35% P.", "The structure's symmetry forbids piezoelectricity."]}, "run_times": {"this_property": ["r²SCAN DFPT Γ-point phonons, permittivity and Born charges with their ground state (60 atoms, 12 k-points, further k-points of its own for the field's response): 6.3 min on 16 vCPUs (AMD EPYC)."]}}